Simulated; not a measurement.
{"formula": "EuUI6", "space_group": "C2/c", "property": "a calculation that gave no result", "of": {"calculation": "small strains"}, "method": {"name": "small strains, for the crystal as relaxed in r²SCAN+rVV10", "program": "The DFT code for the ground state"}, "notes": ["The remaining notes are on the crystal's structure and ground state.", "r²SCAN can make the volume of a compound of divalent Eu 5% too small.", "A partly filled 5f shell has several states in r²SCAN, and a calculation can end in one that is up to 0.1 eV per atom above the lowest, with another gap and another ranking of the magnetic orders.", "The ground state's moments on uranium are the spins alone, without the orbital moments that spin–orbit coupling brings. The real moments on uranium, and their order, may be quite different, or they may vanish.", "The ground state's band edges weren't searched for again with spin–orbit coupling, so its gap with that may be too wide. The ground state's two gaps alone don't show whether spin–orbit coupling has inverted the bands.", "r²SCAN+rVV10 can choose the wrong magnetic order, or give one to a crystal that really has none."], "caution": "The crystal's structure or ground state is in some doubt; see the notes after the results.", "structure": {"cell": {"a": 7.745, "b": 13.294, "c": 14.244, "beta": 100.21}, "sites": [["Eu", "4e", 0, 0.0809, 0.25], ["U", "4e", 0, 0.4162, 0.25], ["I", "8f", 0.1148, 0.2564, 0.1217], ["I", "8f", 0.1169, 0.4221, 0.6249], ["I", "8f", 0.1384, 0.0842, 0.6214]], "relaxed_in": "r²SCAN+rVV10", "starting_structure": "a calculated one from the Open Quantum Materials Database"}, "ground_state": {"method": "r²SCAN+rVV10", "program": "dft", "energy_above_hull_meV_per_atom": 0, "magnetic_order": "ferromagnetic", "kind_of_order_is_decided_in_this_method": false}, "notes_on_the_results": {"notes": ["A strained cell's electrons did not reach self-consistency.", "The remaining notes are on the crystal's structure and ground state.", "The magnetic order is undecided, since the lowest states are too close to rank with confidence.", "r²SCAN puts europium's filled 4f states too high, so the real gap may be much wider than r²SCAN's. r²SCAN puts the filled 5f levels of uranium too high and the empty ones too low, so the real gap may be much wider than r²SCAN's, as it was by 1.5 to 2 eV in our tests of three dioxides."]}, "run_times": {"this_calculation": ["r²SCAN+rVV10 relaxation in a fixed cell for the elastic constants, with its SCF unconverged, 13 runs (16 atoms, 144 k-points, spin-polarised): 12 to 56 min each on 16 vCPUs, summing to 5.6 h.", "r²SCAN+rVV10 relaxation in a fixed cell for the elastic constants, 3 runs (16 atoms, 144 k-points, spin-polarised): from 28 min (5 steps) to 31 min (6 steps) on 16 vCPUs (Intel Xeon), summing to 90 min.", "Together these used 114 vCPU-hours."]}}